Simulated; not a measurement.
{"formula": "Sr2MgRh3Zn4", "space_group": "P-4m2", "property": "Bader charges", "method": {"name": "r²SCAN, with Bader's analysis of the density", "program": "our DFT code", "known_error": "In our tests on over 100 crystals, our DFT code's and VASP's mean charges of an element differed by 0.01 e in the median, and by about 0.3 e at most, in perchlorates, where our DFT code's match a calculation with all the electrons."}, "notes": ["Sites are numbered by element in the order of the structure's list, and are given only where an element's atoms differ by 0.05 e or more.", "A Bader charge is not an oxidation state: in a salt it's usually smaller, and in an alloy it also counts how the atoms share the space.", "Our own script averages the atoms' charges, and gives any maximum of the density on a bond between two like atoms of a non-metal or metalloid to those atoms.", "Electrons between the atoms, as in an electride, count as an atom's unless the density has a maximum there."], "values": {"mean_charges_e": {"Sr": 1.36, "Mg": 1.47, "Rh": -1.15, "Zn": -0.19}, "charges_of_unlike_sites_e": {"Rh1": -1.35, "Rh2": -1.05, "Zn1": 0.17, "Zn2": 0.15, "Zn3": -0.53}, "mean_basin_volumes_Å3": {"Sr": 18.3, "Mg": 7.3, "Rh": 25.8, "Zn": 18.5}}, "structure": {"cell": {"a": 4.204, "c": 11.048}, "sites": [["Sr", "2g", 0, 0.5, 0.268], ["Mg", "1a", 0, 0, 0], ["Rh", "1b", 0.5, 0.5, 0], ["Rh", "2g", 0, 0.5, 0.628], ["Zn", "1c", 0.5, 0.5, 0.5], ["Zn", "1d", 0, 0, 0.5], ["Zn", "2g", 0, 0.5, 0.8556]], "relaxed_in": "r²SCAN", "starting_structure": "a calculated one from the Alexandria database"}, "ground_state": {"method": "r²SCAN", "program": "our DFT code", "energy_above_hull_meV_per_atom": 81, "magnetic_order": "none"}, "run_times": {"this_property": ["Our DFT code, r²SCAN single point with Bader charges (10 atoms, 432 k-points): 72 s on 4 vCPUs (Intel Xeon)."]}}